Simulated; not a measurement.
{"material": "amorphous Dy₀.₈Be₀.₂O₁.₄ on 4H-SiC", "family": "amorphous insulators on GaN and silicon carbide", "design": {"channel": "4H-SiC", "host": "Dy", "guest": "Be", "share": 0.2, "nitrogen": 0}, "what": "one periodic stack of amorphous Dy₀.₈Be₀.₂O₁.₄ and 4H-SiC(0001), with two interfaces", "formula": "Be8Dy32C120H24O68Si120", "method": "Quenched from the melt with the learned potential PET-MAD, and partly relaxed in r²SCAN (our DFT code) with the channel's inner planes held. The barriers use this stack's line-up, HSE06 edges for the channel, and dielectric-dependent PBE0 edges for the vibrating glass. The channel is two mirrored halves, whose backs are capped with hydrogen and face each other across a gap.", "check_against_measurements": {"summary": "Barriers for holes were compared with 18 photoemission values from three groups, mostly of simple oxides on GaN. A change of insulator within one group's values was 0.63 eV off, against 1.03 eV for predicting no change, but among the metal oxides alone it was hardly better than predicting no change. Barriers for electrons failed the same check (1.6 eV off, no better than no change), and oxynitrides, the interface's own dipole and the other properties are unchecked.", "properties": {"barrier for holes": {"bar": "missed, with an error in a change of 0.63 eV, where 0.5 was allowed and predicting no change gives 1.03", "least_change_taken_as_resolved": "0.65 eV"}}, "failed": {"barrier for electrons": "an error in a change of 1.63 eV, against a bar of 0.50 and 1.60 for predicting no change"}}, "known_limit": "Against 12 measured cases on GaN and SiC, ten of this method's conduction edges were within about 0.8 eV, as often high as low. MgO's was about 3 eV too low, and that of an oxide of Al and Ti 1.5 eV too high. So a change in the barrier for electrons between insulators was no better than predicting none. Where our DFT code holds a lanthanide's 4f shell in the core, it uses pslibrary's PAW files with an added f projector. That projector was set by agreement with VASP, so a repeat in VASP isn't wholly independent.", "caveats": ["The learned potential treated Dy as Y. DFT has Dy with its 4f shell in the core, so the edges leave out any 4f levels.", "By our own rule, a cell is partly crystallised if its cations' strongest Bragg peak is over half a perfect crystal's. Glassy ones have 0.15 to 0.4 of it, and some lie between.", "The hybrid's gaps of these glasses can miss those of real films by about 2 eV either way. Silica's is 9.9 eV against a measured 8.9 (Afanas'ev and Stesmans, 2000), and MgO's barriers on GaN are 2.3 eV for holes and 0.1 for electrons, against a measured 1.2 and 2.8 (Supardan and colleagues, 2019)."], "quench_ps": 14.1, "partly_crystallised": false, "strongest_bragg_peak_of_the_cations": 0.291, "barriers_ev": {"electrons": 0.986, "holes": 1.621}, "r2scan_gap_at_one_k_point_ev": 2.07, "largest_force_left_ev_angstrom": 0.14, "structure_from_learned_potential": {"lattice_angstrom": [[9.228, 5.328, 0.0], [-9.228, 5.328, 0.0], [0.0, 0.0, 44.77]], "sites_fractional": [["Si", 0.9967, 0.501, 0.6139], ["Si", 0.1649, 0.8382, 0.611], ["Si", 0.9978, 0.0055, 0.6132], ["Si", 0.1695, 0.3394, 0.6116], ["Si", 0.3317, 0.6668, 0.6126], ["Si", 0.3323, 0.1706, 0.6109], ["Si", 0.4966, 0.504, 0.609], ["Si", 0.6635, 0.8374, 0.6162], ["Si", 0.4905, 0.0006, 0.6126], ["Si", 0.6641, 0.3445, 0.6117], ["Si", 0.8342, 0.6715, 0.6116], ["Si", 0.8308, 0.1702, 0.6133], ["C", 0.1651, 0.669, 0.5993], ["C", 0.3302, 0.0031, 0.5968], ["C", 0.1649, 0.17, 0.5983], ["C", 0.3315, 0.5041, 0.5966], ["C", 0.4979, 0.8363, 0.5997], ["C", 0.4965, 0.3365, 0.5967], ["C", 0.6666, 0.6725, 0.5986], ["C", 0.8295, 0.002, 0.5995], ["C", 0.6621, 0.1707, 0.6002], ["C", 0.8341, 0.5046, 0.5977], ["C", 0.9987, 0.8385, 0.5985], ["C", 0.9992, 0.3354, 0.599], ["Si", 0.1663, 0.6668, 0.5564], ["Si", 0.333, 0.0003, 0.5553], ["Si", 0.166, 0.167, 0.5559], ["Si", 0.3327, 0.5008, 0.5551], ["Si", 0.5, 0.8338, 0.5567], ["Si", 0.4995, 0.3336, 0.5551], ["Si", 0.6671, 0.6686, 0.5561], ["Si", 0.8322, 0.9998, 0.5567], ["Si", 0.6659, 0.1673, 0.5566], ["Si", 0.8337, 0.5007, 0.5558], ["Si", 0.9995, 0.8342, 0.5559], ["Si", 0.9997, 0.3335, 0.5564], ["C", 0.1667, 0.5, 0.5419], ["C", 0.3333, 0.8333, 0.5419], ["C", 0.1667, 1.0, 0.5419], ["C", 0.3333, 0.3333, 0.5419], ["C", 0.5, 0.6667, 0.5419], ["C", 0.5, 0.1667, 0.5419], ["C", 0.6667, 0.5, 0.5419], ["C", 0.8333, 0.8333, 0.5419], ["C", 0.6667, 1.0, 0.5419], ["C", 0.8333, 0.3333, 0.5419], ["C", 0.0, 0.6667, 0.5419], ["C", 0.0, 0.1667, 0.5419], ["Si", 0.1667, 0.5, 0.4996], ["Si", 0.3333, 0.8333, 0.4996], ["Si", 0.1667, 1.0, 0.4996], ["Si", 0.3333, 0.3333, 0.4996], ["Si", 0.5, 0.6667, 0.4996], ["Si", 0.5, 0.1667, 0.4996], ["Si", 0.6667, 0.5, 0.4996], ["Si", 0.8333, 0.8333, 0.4996], ["Si", 0.6667, 1.0, 0.4996], ["Si", 0.8333, 0.3333, 0.4996], ["Si", 0.0, 0.6667, 0.4996], ["Si", 0.0, 0.1667, 0.4996], ["C", 0.1667, 0.6667, 0.4855], ["C", 0.3333, 0.0, 0.4855], ["C", 0.1667, 0.1667, 0.4855], ["C", 0.3333, 0.5, 0.4855], ["C", 0.5, 0.8333, 0.4855], ["C", 0.5, 0.3333, 0.4855], ["C", 0.6667, 0.6667, 0.4855], ["C", 0.8333, 0.0, 0.4855], ["C", 0.6667, 0.1667, 0.4855], ["C", 0.8333, 0.5, 0.4855], ["C", 0.0, 0.8333, 0.4855], ["C", 0.0, 0.3333, 0.4855], ["Si", 0.1667, 0.6667, 0.4434], ["Si", 0.3333, 0.0, 0.4434], ["Si", 0.1667, 0.1667, 0.4434], ["Si", 0.3333, 0.5, 0.4434], ["Si", 0.5, 0.8333, 0.4434], ["Si", 0.5, 0.3333, 0.4434], ["Si", 0.6667, 0.6667, 0.4434], ["Si", 0.8333, 0.0, 0.4434], ["Si", 0.6667, 0.1667, 0.4434], ["Si", 0.8333, 0.5, 0.4434], ["Si", 0.0, 0.8333, 0.4434], ["Si", 0.0, 0.3333, 0.4434], ["C", 1.0, 0.5, 0.4295], ["C", 0.1667, 0.8333, 0.4295], ["C", 0.0, 0.0, 0.4295], ["C", 0.1667, 0.3333, 0.4295], ["C", 0.3333, 0.6667, 0.4295], ["C", 0.3333, 0.1667, 0.4295], ["C", 0.5, 0.5, 0.4295], ["C", 0.6667, 0.8333, 0.4295], ["C", 0.5, 1.0, 0.4295], ["C", 0.6667, 0.3333, 0.4295], ["C", 0.8333, 0.6667, 0.4295], ["C", 0.8333, 0.1667, 0.4295], ["Si", 1.0, 0.5, 0.3872], ["Si", 0.1667, 0.8333, 0.3872], ["Si", 0.0, 0.0, 0.3872], ["Si", 0.1667, 0.3333, 0.3872], ["Si", 0.3333, 0.6667, 0.3872], ["Si", 0.3333, 0.1667, 0.3872], ["Si", 0.5, 0.5, 0.3872], ["Si", 0.6667, 0.8333, 0.3872], ["Si", 0.5, 1.0, 0.3872], ["Si", 0.6667, 0.3333, 0.3872], ["Si", 0.8333, 0.6667, 0.3872], ["Si", 0.8333, 0.1667, 0.3872], ["C", 0.1667, 0.6667, 0.3731], ["C", 0.3333, 0.0, 0.3731], ["C", 0.1667, 0.1667, 0.3731], ["C", 0.3333, 0.5, 0.3731], ["C", 0.5, 0.8333, 0.3731], ["C", 0.5, 0.3333, 0.3731], ["C", 0.6667, 0.6667, 0.3731], ["C", 0.8333, 0.0, 0.3731], ["C", 0.6667, 0.1667, 0.3731], ["C", 0.8333, 0.5, 0.3731], ["C", 0.0, 0.8333, 0.3731], ["C", 0.0, 0.3333, 0.3731], ["H", 0.1667, 0.6667, 0.3492], ["H", 0.3333, 0.0, 0.3492], ["H", 0.1667, 0.1667, 0.3492], ["H", 0.3333, 0.5, 0.3492], ["H", 0.5, 0.8333, 0.3492], ["H", 0.5, 0.3333, 0.3492], ["H", 0.6667, 0.6667, 0.3492], ["H", 0.8333, 0.0, 0.3492], ["H", 0.6667, 0.1667, 0.3492], ["H", 0.8333, 0.5, 0.3492], ["H", 0.0, 0.8333, 0.3492], ["H", 0.0, 0.3333, 0.3492], ["Si", 0.0027, 0.5007, 0.0078], ["Si", 0.1739, 0.838, 0.9996], ["Si", 0.0031, 0.0007, 0.9992], ["Si", 0.1746, 0.3358, 0.9994], ["Si", 0.3385, 0.6722, 0.0003], ["Si", 0.3381, 0.167, 0.9996], ["Si", 0.5049, 0.5, 0.0002], ["Si", 0.6683, 0.8325, 0.9979], ["Si", 0.5071, 0.0056, 0.9992], ["Si", 0.6691, 0.3327, 0.9991], ["Si", 0.8377, 0.6704, 0.9992], ["Si", 0.8339, 0.1618, 0.9975], ["C", 0.1695, 0.6687, 0.0143], ["C", 0.3383, 0.001, 0.0142], ["C", 0.1693, 0.1675, 0.0138], ["C", 0.3378, 0.5036, 0.0138], ["C", 0.5046, 0.8368, 0.0136], ["C", 0.5045, 0.3338, 0.0141], ["C", 0.6709, 0.668, 0.0136], ["C", 0.8356, 0.9993, 0.0132], ["C", 0.6734, 0.1699, 0.0136], ["C", 0.8353, 0.5017, 0.0136], ["C", 0.0046, 0.8348, 0.0134], ["C", 0.0024, 0.332, 0.0124], ["Si", 0.1677, 0.6678, 0.0572], ["Si", 0.3343, 0.0005, 0.0561], ["Si", 0.1672, 0.1666, 0.0559], ["Si", 0.3347, 0.5006, 0.0561], ["Si", 0.5015, 0.8342, 0.0558], ["Si", 0.5005, 0.3329, 0.0561], ["Si", 0.6675, 0.6675, 0.0559], ["Si", 0.8331, 0.9995, 0.0555], ["Si", 0.6674, 0.1667, 0.0558], ["Si", 0.8327, 0.5003, 0.0569], ["Si", 0.0007, 0.8343, 0.0559], ["Si", 1.0, 0.3318, 0.0565], ["C", 0.1667, 0.5, 0.0702], ["C", 0.3333, 0.8333, 0.0702], ["C", 0.1667, 1.0, 0.0702], ["C", 0.3333, 0.3333, 0.0702], ["C", 0.5, 0.6667, 0.0702], ["C", 0.5, 0.1667, 0.0702], ["C", 0.6667, 0.5, 0.0702], ["C", 0.8333, 0.8333, 0.0702], ["C", 0.6667, 1.0, 0.0702], ["C", 0.8333, 0.3333, 0.0702], ["C", 0.0, 0.6667, 0.0702], ["C", 0.0, 0.1667, 0.0702], ["Si", 0.1667, 0.5, 0.1125], ["Si", 0.3333, 0.8333, 0.1125], ["Si", 0.1667, 1.0, 0.1125], ["Si", 0.3333, 0.3333, 0.1125], ["Si", 0.5, 0.6667, 0.1125], ["Si", 0.5, 0.1667, 0.1125], ["Si", 0.6667, 0.5, 0.1125], ["Si", 0.8333, 0.8333, 0.1125], ["Si", 0.6667, 1.0, 0.1125], ["Si", 0.8333, 0.3333, 0.1125], ["Si", 0.0, 0.6667, 0.1125], ["Si", 0.0, 0.1667, 0.1125], ["C", 0.1667, 0.6667, 0.1266], ["C", 0.3333, 0.0, 0.1266], ["C", 0.1667, 0.1667, 0.1266], ["C", 0.3333, 0.5, 0.1266], ["C", 0.5, 0.8333, 0.1266], ["C", 0.5, 0.3333, 0.1266], ["C", 0.6667, 0.6667, 0.1266], ["C", 0.8333, 0.0, 0.1266], ["C", 0.6667, 0.1667, 0.1266], ["C", 0.8333, 0.5, 0.1266], ["C", 0.0, 0.8333, 0.1266], ["C", 0.0, 0.3333, 0.1266], ["Si", 0.1667, 0.6667, 0.1687], ["Si", 0.3333, 0.0, 0.1687], ["Si", 0.1667, 0.1667, 0.1687], ["Si", 0.3333, 0.5, 0.1687], ["Si", 0.5, 0.8333, 0.1687], ["Si", 0.5, 0.3333, 0.1687], ["Si", 0.6667, 0.6667, 0.1687], ["Si", 0.8333, 0.0, 0.1687], ["Si", 0.6667, 0.1667, 0.1687], ["Si", 0.8333, 0.5, 0.1687], ["Si", 0.0, 0.8333, 0.1687], ["Si", 0.0, 0.3333, 0.1687], ["C", 1.0, 0.5, 0.1827], ["C", 0.1667, 0.8333, 0.1827], ["C", 0.0, 0.0, 0.1827], ["C", 0.1667, 0.3333, 0.1827], ["C", 0.3333, 0.6667, 0.1827], ["C", 0.3333, 0.1667, 0.1827], ["C", 0.5, 0.5, 0.1827], ["C", 0.6667, 0.8333, 0.1827], ["C", 0.5, 1.0, 0.1827], ["C", 0.6667, 0.3333, 0.1827], ["C", 0.8333, 0.6667, 0.1827], ["C", 0.8333, 0.1667, 0.1827], ["Si", 1.0, 0.5, 0.225], ["Si", 0.1667, 0.8333, 0.225], ["Si", 0.0, 0.0, 0.225], ["Si", 0.1667, 0.3333, 0.225], ["Si", 0.3333, 0.6667, 0.225], ["Si", 0.3333, 0.1667, 0.225], ["Si", 0.5, 0.5, 0.225], ["Si", 0.6667, 0.8333, 0.225], ["Si", 0.5, 1.0, 0.225], ["Si", 0.6667, 0.3333, 0.225], ["Si", 0.8333, 0.6667, 0.225], ["Si", 0.8333, 0.1667, 0.225], ["C", 0.1667, 0.6667, 0.239], ["C", 0.3333, 0.0, 0.239], ["C", 0.1667, 0.1667, 0.239], ["C", 0.3333, 0.5, 0.239], ["C", 0.5, 0.8333, 0.239], ["C", 0.5, 0.3333, 0.239], ["C", 0.6667, 0.6667, 0.239], ["C", 0.8333, 0.0, 0.239], ["C", 0.6667, 0.1667, 0.239], ["C", 0.8333, 0.5, 0.239], ["C", 0.0, 0.8333, 0.239], ["C", 0.0, 0.3333, 0.239], ["H", 0.1667, 0.6667, 0.2629], ["H", 0.3333, 0.0, 0.2629], ["H", 0.1667, 0.1667, 0.2629], ["H", 0.3333, 0.5, 0.2629], ["H", 0.5, 0.8333, 0.2629], ["H", 0.5, 0.3333, 0.2629], ["H", 0.6667, 0.6667, 0.2629], ["H", 0.8333, 0.0, 0.2629], ["H", 0.6667, 0.1667, 0.2629], ["H", 0.8333, 0.5, 0.2629], ["H", 0.0, 0.8333, 0.2629], ["H", 0.0, 0.3333, 0.2629], ["O", 0.5489, 0.6659, 0.7513], ["O", 0.8912, 0.1478, 0.8312], ["Dy", 0.265, 0.7659, 0.6827], ["O", 0.397, 0.7059, 0.903], ["Dy", 0.5956, 0.7134, 0.699], ["O", 0.7123, 0.364, 0.8975], ["Dy", 0.6705, 0.5026, 0.9306], ["O", 0.8221, 0.5307, 0.7405], ["O", 0.2821, 0.99, 0.6958], ["O", 0.5766, 0.4155, 0.848], ["O", 0.0276, 0.9809, 0.906], ["Dy", 0.0516, 0.0853, 0.8132], ["O", 0.0919, 0.3857, 0.7266], ["O", 0.5313, 0.5536, 0.9026], ["Dy", 0.6838, 0.0196, 0.8613], ["Dy", 0.646, 0.3014, 0.7491], ["O", 0.8241, 0.6666, 0.6488], ["Dy", 0.3799, 0.3749, 0.8701], ["O", 0.4939, 0.5063, 0.646], ["Dy", 0.0107, 0.8752, 0.6863], ["O", 0.0941, 0.0911, 0.7108], ["O", 0.6634, 0.2095, 0.8446], ["Be", 0.3361, 0.5005, 0.6622], ["O", 0.6489, 0.5297, 0.6909], ["O", 0.6451, 0.2588, 0.7], ["O", 0.1953, 0.3561, 0.6483], ["Dy", 0.4592, 0.3138, 0.687], ["O", 0.9871, 0.8643, 0.8397], ["O", 0.2494, 0.7416, 0.8257], ["Dy", 0.3572, 0.5336, 0.9357], ["O", 0.6849, 0.8191, 0.8782], ["Be", 0.625, 0.4623, 0.8154], ["Dy", 0.784, 0.6877, 0.8573], ["Dy", 0.4884, 0.6866, 0.8083], ["O", 0.4263, 0.6067, 0.8527], ["O", 0.8405, 0.5, 0.8501], ["Dy", 0.492, 0.1072, 0.8105], ["O", 0.3716, 0.494, 0.6963], ["Dy", 0.6922, 0.191, 0.9283], ["O", 0.8195, 0.8022, 0.7142], ["Dy", 0.0414, 0.5585, 0.7472], ["O", 0.332, 0.6837, 0.9643], ["Dy", 0.0196, 0.201, 0.6797], ["O", 0.0165, 0.4846, 0.8915], ["O", 0.8417, 0.6649, 0.9627], ["Be", 0.8798, 0.5005, 0.8857], ["O", 0.1565, 0.2185, 0.7714], ["O", 0.4582, 0.9925, 0.6495], ["O", 0.834, 0.1516, 0.961], ["Dy", 0.8232, 0.9647, 0.9284], ["Dy", 0.8721, 0.3585, 0.8161], ["Be", 0.5184, 0.6837, 0.8842], ["O", 0.0024, 0.0153, 0.6499], ["O", 0.5075, 0.4981, 0.9639], ["Dy", 0.4244, 0.8531, 0.7574], ["O", 0.1973, 0.827, 0.8966], ["O", 0.9895, 0.902, 0.7752], ["O", 0.0182, 0.5741, 0.794], ["Dy", 0.0319, 0.293, 0.8725], ["O", 0.3422, 0.1852, 0.8967], ["O", 0.5209, 0.022, 0.9631], ["Dy", 0.2358, 0.0634, 0.7444], ["O", 0.8602, 0.6408, 0.9], ["O", 0.003, 0.9945, 0.9623], ["O", 0.6578, 0.383, 0.6472], ["Dy", 0.0227, 0.7975, 0.9298], ["O", 0.4671, 0.0755, 0.7617], ["Dy", 0.2178, 0.6452, 0.8697], ["O", 0.3296, 0.6446, 0.6496], ["O", 0.9879, 0.497, 0.6499], ["O", 0.4154, 0.2927, 0.735], ["Dy", 0.9499, 0.1801, 0.7491], ["Be", 0.6571, 0.5409, 0.6564], ["Dy", 0.105, 0.8073, 0.8036], ["O", 0.6805, 0.3429, 0.9628], ["O", 0.8291, 0.1702, 0.6499], ["Be", 0.3156, 0.0172, 0.6612], ["O", 0.1754, 0.8599, 0.6479], ["Be", 0.1688, 0.5835, 0.8087], ["O", 0.6239, 0.3462, 0.7955], ["Dy", 0.8372, 0.4885, 0.685], ["O", 0.3395, 0.1647, 0.9639], ["O", 0.2672, 0.0363, 0.8189], ["Dy", 0.1917, 0.0061, 0.8697], ["Dy", 0.6443, 0.0627, 0.6833], ["O", 0.8401, 0.1353, 0.8981], ["O", 0.544, 0.9137, 0.8042], ["O", 0.4763, 0.8483, 0.7085], ["Dy", 0.3141, 0.4372, 0.745], ["O", 0.1063, 0.4563, 0.8338], ["O", 0.6732, 0.627, 0.8082], ["Dy", 0.7835, 0.7059, 0.7583], ["O", 0.6679, 0.8287, 0.9617], ["O", 0.8432, 0.2897, 0.7676], ["Be", 0.6799, 0.3554, 0.8612], ["O", 0.2043, 0.8121, 0.7564], ["O", 0.5488, 0.0145, 0.8997], ["Dy", 0.1974, 0.1771, 0.9328], ["O", 0.1838, 0.3417, 0.9634], ["O", 0.3386, 0.1637, 0.6477], ["O", 0.6546, 0.8389, 0.6527], ["O", 0.0511, 0.6723, 0.7015], ["O", 0.8276, 0.1038, 0.7092], ["O", 0.2841, 0.5929, 0.7797], ["Dy", 0.3753, 0.8681, 0.9296], ["O", 0.1841, 0.8337, 0.9634], ["O", 0.2167, 0.3656, 0.9035], ["O", 0.1696, 0.2019, 0.8516]]}, "structure_after_r2scan": {"lattice_angstrom": [[9.228, 5.328, 0.0], [-9.228, 5.328, 0.0], [0.0, 0.0, 44.77]], "sites_fractional": [["Si", 0.9967, 0.4992, 0.6139], ["Si", 0.1644, 0.8354, 0.6113], ["Si", 0.9976, 0.0026, 0.6132], ["Si", 0.1696, 0.3373, 0.6115], ["Si", 0.3317, 0.6641, 0.6129], ["Si", 0.3317, 0.1679, 0.611], ["Si", 0.497, 0.5022, 0.6096], ["Si", 0.6634, 0.8366, 0.6162], ["Si", 0.4899, 0.9977, 0.6126], ["Si", 0.6638, 0.3415, 0.6118], ["Si", 0.8331, 0.6687, 0.6121], ["Si", 0.8324, 0.1689, 0.6133], ["C", 0.1654, 0.6672, 0.5994], ["C", 0.3297, 0.0009, 0.5969], ["C", 0.1646, 0.1677, 0.5984], ["C", 0.3321, 0.5022, 0.5968], ["C", 0.4975, 0.8341, 0.5996], ["C", 0.4963, 0.3346, 0.597], ["C", 0.6664, 0.671, 0.5989], ["C", 0.83, 0.0005, 0.5995], ["C", 0.6624, 0.1686, 0.6005], ["C", 0.8335, 0.5027, 0.5978], ["C", 0.998, 0.8356, 0.5987], ["C", 0.9997, 0.3343, 0.5989], ["Si", 0.1665, 0.6665, 0.5565], ["Si", 0.3328, 1.0, 0.5554], ["Si", 0.1659, 0.1666, 0.556], ["Si", 0.3329, 0.5005, 0.5553], ["Si", 0.4998, 0.8333, 0.5567], ["Si", 0.4993, 0.3333, 0.5554], ["Si", 0.667, 0.6683, 0.5563], ["Si", 0.8324, 0.9995, 0.5568], ["Si", 0.6658, 0.1669, 0.5568], ["Si", 0.8336, 0.5005, 0.556], ["Si", 0.9993, 0.8336, 0.5561], ["Si", 0.9999, 0.3333, 0.5564], ["C", 0.1667, 0.5, 0.5419], ["C", 0.3333, 0.8333, 0.5419], ["C", 0.1667, 1.0, 0.5419], ["C", 0.3333, 0.3333, 0.5419], ["C", 0.5, 0.6667, 0.5419], ["C", 0.5, 0.1667, 0.5419], ["C", 0.6667, 0.5, 0.5419], ["C", 0.8333, 0.8333, 0.5419], ["C", 0.6667, 1.0, 0.5419], ["C", 0.8333, 0.3333, 0.5419], ["C", 0.0, 0.6667, 0.5419], ["C", 0.0, 0.1667, 0.5419], ["Si", 0.1667, 0.5, 0.4996], ["Si", 0.3333, 0.8333, 0.4996], ["Si", 0.1667, 1.0, 0.4996], ["Si", 0.3333, 0.3333, 0.4996], ["Si", 0.5, 0.6667, 0.4996], ["Si", 0.5, 0.1667, 0.4996], ["Si", 0.6667, 0.5, 0.4996], ["Si", 0.8333, 0.8333, 0.4996], ["Si", 0.6667, 1.0, 0.4996], ["Si", 0.8333, 0.3333, 0.4996], ["Si", 0.0, 0.6667, 0.4996], ["Si", 0.0, 0.1667, 0.4996], ["C", 0.1667, 0.6667, 0.4855], ["C", 0.3333, 0.0, 0.4855], ["C", 0.1667, 0.1667, 0.4855], ["C", 0.3333, 0.5, 0.4855], ["C", 0.5, 0.8333, 0.4855], ["C", 0.5, 0.3333, 0.4855], ["C", 0.6667, 0.6667, 0.4855], ["C", 0.8333, 0.0, 0.4855], ["C", 0.6667, 0.1667, 0.4855], ["C", 0.8333, 0.5, 0.4855], ["C", 0.0, 0.8333, 0.4855], ["C", 0.0, 0.3333, 0.4855], ["Si", 0.1667, 0.6667, 0.4434], ["Si", 0.3333, 0.0, 0.4434], ["Si", 0.1667, 0.1667, 0.4434], ["Si", 0.3333, 0.5, 0.4434], ["Si", 0.5, 0.8333, 0.4434], ["Si", 0.5, 0.3333, 0.4434], ["Si", 0.6667, 0.6667, 0.4434], ["Si", 0.8333, 0.0, 0.4434], ["Si", 0.6667, 0.1667, 0.4434], ["Si", 0.8333, 0.5, 0.4434], ["Si", 0.0, 0.8333, 0.4434], ["Si", 0.0, 0.3333, 0.4434], ["C", 1.0, 0.5, 0.4295], ["C", 0.1667, 0.8333, 0.4295], ["C", 0.0, 0.0, 0.4295], ["C", 0.1667, 0.3333, 0.4295], ["C", 0.3333, 0.6667, 0.4295], ["C", 0.3333, 0.1667, 0.4295], ["C", 0.5, 0.5, 0.4295], ["C", 0.6667, 0.8333, 0.4295], ["C", 0.5, 1.0, 0.4295], ["C", 0.6667, 0.3333, 0.4295], ["C", 0.8333, 0.6667, 0.4295], ["C", 0.8333, 0.1667, 0.4295], ["Si", 1.0, 0.5, 0.3872], ["Si", 0.1667, 0.8333, 0.3872], ["Si", 0.0, 0.0, 0.3872], ["Si", 0.1667, 0.3333, 0.3872], ["Si", 0.3333, 0.6667, 0.3872], ["Si", 0.3333, 0.1667, 0.3872], ["Si", 0.5, 0.5, 0.3872], ["Si", 0.6667, 0.8333, 0.3872], ["Si", 0.5, 1.0, 0.3872], ["Si", 0.6667, 0.3333, 0.3872], ["Si", 0.8333, 0.6667, 0.3872], ["Si", 0.8333, 0.1667, 0.3872], ["C", 0.1667, 0.6667, 0.3731], ["C", 0.3333, 0.0, 0.3731], ["C", 0.1667, 0.1667, 0.3731], ["C", 0.3333, 0.5, 0.3731], ["C", 0.5, 0.8333, 0.3731], ["C", 0.5, 0.3333, 0.3731], ["C", 0.6667, 0.6667, 0.3731], ["C", 0.8333, 0.0, 0.3731], ["C", 0.6667, 0.1667, 0.3731], ["C", 0.8333, 0.5, 0.3731], ["C", 0.0, 0.8333, 0.3731], ["C", 0.0, 0.3333, 0.3731], ["H", 0.1667, 0.6667, 0.3492], ["H", 0.3333, 0.0, 0.3492], ["H", 0.1667, 0.1667, 0.3492], ["H", 0.3333, 0.5, 0.3492], ["H", 0.5, 0.8333, 0.3492], ["H", 0.5, 0.3333, 0.3492], ["H", 0.6667, 0.6667, 0.3492], ["H", 0.8333, 0.0, 0.3492], ["H", 0.6667, 0.1667, 0.3492], ["H", 0.8333, 0.5, 0.3492], ["H", 0.0, 0.8333, 0.3492], ["H", 0.0, 0.3333, 0.3492], ["Si", 0.0014, 0.4982, 0.0075], ["Si", 0.1709, 0.8342, 0.9991], ["Si", 0.0027, 0.9983, 0.0005], ["Si", 0.1722, 0.3313, 0.9994], ["Si", 0.3356, 0.6662, 0.9997], ["Si", 0.3372, 0.1653, 0.9995], ["Si", 0.5028, 0.497, 0.9999], ["Si", 0.6648, 0.8281, 0.9986], ["Si", 0.5033, 0.0006, 0.9984], ["Si", 0.6675, 0.3286, 0.9985], ["Si", 0.8341, 0.6658, 0.9989], ["Si", 0.8317, 0.1598, 0.998], ["C", 0.1684, 0.666, 0.0141], ["C", 0.3361, 0.9981, 0.0137], ["C", 0.1688, 0.1651, 0.0143], ["C", 0.3359, 0.4996, 0.0137], ["C", 0.501, 0.8328, 0.0134], ["C", 0.5038, 0.3319, 0.0139], ["C", 0.6686, 0.6646, 0.0136], ["C", 0.8336, 0.9966, 0.0134], ["C", 0.6697, 0.1654, 0.0133], ["C", 0.8335, 0.4982, 0.0134], ["C", 0.002, 0.8306, 0.0133], ["C", 0.0009, 0.3295, 0.0125], ["Si", 0.1675, 0.6674, 0.0569], ["Si", 0.3338, 0.9999, 0.0557], ["Si", 0.1675, 0.1665, 0.056], ["Si", 0.3345, 0.5, 0.0559], ["Si", 0.5006, 0.8334, 0.0556], ["Si", 0.5005, 0.3326, 0.0558], ["Si", 0.6671, 0.6668, 0.0558], ["Si", 0.8325, 0.999, 0.0556], ["Si", 0.6664, 0.1658, 0.0556], ["Si", 0.8324, 0.4997, 0.0567], ["Si", 0.0003, 0.8332, 0.0558], ["Si", 0.9998, 0.3317, 0.0565], ["C", 0.1667, 0.5, 0.0702], ["C", 0.3333, 0.8333, 0.0702], ["C", 0.1667, 1.0, 0.0702], ["C", 0.3333, 0.3333, 0.0702], ["C", 0.5, 0.6667, 0.0702], ["C", 0.5, 0.1667, 0.0702], ["C", 0.6667, 0.5, 0.0702], ["C", 0.8333, 0.8333, 0.0702], ["C", 0.6667, 1.0, 0.0702], ["C", 0.8333, 0.3333, 0.0702], ["C", 0.0, 0.6667, 0.0702], ["C", 0.0, 0.1667, 0.0702], ["Si", 0.1667, 0.5, 0.1125], ["Si", 0.3333, 0.8333, 0.1125], ["Si", 0.1667, 1.0, 0.1125], ["Si", 0.3333, 0.3333, 0.1125], ["Si", 0.5, 0.6667, 0.1125], ["Si", 0.5, 0.1667, 0.1125], ["Si", 0.6667, 0.5, 0.1125], ["Si", 0.8333, 0.8333, 0.1125], ["Si", 0.6667, 1.0, 0.1125], ["Si", 0.8333, 0.3333, 0.1125], ["Si", 0.0, 0.6667, 0.1125], ["Si", 0.0, 0.1667, 0.1125], ["C", 0.1667, 0.6667, 0.1266], ["C", 0.3333, 0.0, 0.1266], ["C", 0.1667, 0.1667, 0.1266], ["C", 0.3333, 0.5, 0.1266], ["C", 0.5, 0.8333, 0.1266], ["C", 0.5, 0.3333, 0.1266], ["C", 0.6667, 0.6667, 0.1266], ["C", 0.8333, 0.0, 0.1266], ["C", 0.6667, 0.1667, 0.1266], ["C", 0.8333, 0.5, 0.1266], ["C", 0.0, 0.8333, 0.1266], ["C", 0.0, 0.3333, 0.1266], ["Si", 0.1667, 0.6667, 0.1687], ["Si", 0.3333, 0.0, 0.1687], ["Si", 0.1667, 0.1667, 0.1687], ["Si", 0.3333, 0.5, 0.1687], ["Si", 0.5, 0.8333, 0.1687], ["Si", 0.5, 0.3333, 0.1687], ["Si", 0.6667, 0.6667, 0.1687], ["Si", 0.8333, 0.0, 0.1687], ["Si", 0.6667, 0.1667, 0.1687], ["Si", 0.8333, 0.5, 0.1687], ["Si", 0.0, 0.8333, 0.1687], ["Si", 0.0, 0.3333, 0.1687], ["C", 1.0, 0.5, 0.1827], ["C", 0.1667, 0.8333, 0.1827], ["C", 0.0, 0.0, 0.1827], ["C", 0.1667, 0.3333, 0.1827], ["C", 0.3333, 0.6667, 0.1827], ["C", 0.3333, 0.1667, 0.1827], ["C", 0.5, 0.5, 0.1827], ["C", 0.6667, 0.8333, 0.1827], ["C", 0.5, 1.0, 0.1827], ["C", 0.6667, 0.3333, 0.1827], ["C", 0.8333, 0.6667, 0.1827], ["C", 0.8333, 0.1667, 0.1827], ["Si", 1.0, 0.5, 0.225], ["Si", 0.1667, 0.8333, 0.225], ["Si", 0.0, 0.0, 0.225], ["Si", 0.1667, 0.3333, 0.225], ["Si", 0.3333, 0.6667, 0.225], ["Si", 0.3333, 0.1667, 0.225], ["Si", 0.5, 0.5, 0.225], ["Si", 0.6667, 0.8333, 0.225], ["Si", 0.5, 1.0, 0.225], ["Si", 0.6667, 0.3333, 0.225], ["Si", 0.8333, 0.6667, 0.225], ["Si", 0.8333, 0.1667, 0.225], ["C", 0.1667, 0.6667, 0.239], ["C", 0.3333, 0.0, 0.239], ["C", 0.1667, 0.1667, 0.239], ["C", 0.3333, 0.5, 0.239], ["C", 0.5, 0.8333, 0.239], ["C", 0.5, 0.3333, 0.239], ["C", 0.6667, 0.6667, 0.239], ["C", 0.8333, 0.0, 0.239], ["C", 0.6667, 0.1667, 0.239], ["C", 0.8333, 0.5, 0.239], ["C", 0.0, 0.8333, 0.239], ["C", 0.0, 0.3333, 0.239], ["H", 0.1667, 0.6667, 0.2629], ["H", 0.3333, 0.0, 0.2629], ["H", 0.1667, 0.1667, 0.2629], ["H", 0.3333, 0.5, 0.2629], ["H", 0.5, 0.8333, 0.2629], ["H", 0.5, 0.3333, 0.2629], ["H", 0.6667, 0.6667, 0.2629], ["H", 0.8333, 0.0, 0.2629], ["H", 0.6667, 0.1667, 0.2629], ["H", 0.8333, 0.5, 0.2629], ["H", 0.0, 0.8333, 0.2629], ["H", 0.0, 0.3333, 0.2629], ["O", 0.5485, 0.6424, 0.7501], ["O", 0.8789, 0.1112, 0.8317], ["Dy", 0.2706, 0.7637, 0.6827], ["O", 0.3814, 0.6804, 0.9013], ["Dy", 0.5916, 0.6982, 0.6994], ["O", 0.6791, 0.3358, 0.8958], ["Dy", 0.6583, 0.4848, 0.9302], ["O", 0.8267, 0.4997, 0.7381], ["O", 0.287, 0.9861, 0.6958], ["O", 0.5134, 0.3106, 0.8414], ["O", 0.0128, 0.9552, 0.9069], ["Dy", 0.0408, 0.0536, 0.8125], ["O", 0.0952, 0.3667, 0.728], ["O", 0.5198, 0.5306, 0.8996], ["Dy", 0.6661, 0.9891, 0.8586], ["Dy", 0.6573, 0.2675, 0.7481], ["O", 0.8221, 0.6618, 0.6494], ["Dy", 0.3622, 0.3385, 0.869], ["O", 0.4962, 0.505, 0.6468], ["Dy", 0.0079, 0.8641, 0.6862], ["O", 0.0899, 0.0758, 0.7114], ["O", 0.6616, 0.1819, 0.8443], ["Be", 0.3371, 0.4935, 0.6624], ["O", 0.6483, 0.5173, 0.6915], ["O", 0.645, 0.2418, 0.6985], ["O", 0.1958, 0.3523, 0.6482], ["Dy", 0.4655, 0.2982, 0.6871], ["O", 0.9799, 0.8404, 0.8401], ["O", 0.2271, 0.7083, 0.8274], ["Dy", 0.3469, 0.5136, 0.9345], ["O", 0.6249, 0.7629, 0.8611], ["Be", 0.6381, 0.4305, 0.8187], ["Dy", 0.7758, 0.6758, 0.8557], ["Dy", 0.4852, 0.6646, 0.8139], ["O", 0.3695, 0.5449, 0.8528], ["O", 0.7832, 0.4677, 0.8465], ["Dy", 0.4826, 0.1094, 0.8116], ["O", 0.3694, 0.484, 0.6968], ["Dy", 0.6784, 0.1707, 0.9264], ["O", 0.8173, 0.7829, 0.715], ["Dy", 0.0518, 0.5469, 0.7457], ["O", 0.3261, 0.6684, 0.9634], ["Dy", 0.0237, 0.1927, 0.6791], ["O", 0.9742, 0.4433, 0.887], ["O", 0.8321, 0.6548, 0.9622], ["Be", 0.8426, 0.4683, 0.8835], ["O", 0.1607, 0.1884, 0.7715], ["O", 0.4561, 0.9858, 0.6495], ["O", 0.8304, 0.1486, 0.9614], ["Dy", 0.83, 0.9698, 0.9341], ["Dy", 0.8581, 0.3275, 0.8138], ["Be", 0.4825, 0.6413, 0.8795], ["O", 0.0016, 0.0084, 0.6501], ["O", 0.5048, 0.4952, 0.9634], ["Dy", 0.4246, 0.8346, 0.7605], ["O", 0.1802, 0.7945, 0.8968], ["O", 0.962, 0.8618, 0.777], ["O", 0.0092, 0.5457, 0.7924], ["Dy", 0.0126, 0.2564, 0.8709], ["O", 0.3265, 0.1539, 0.8977], ["O", 0.5131, 0.0094, 0.962], ["Dy", 0.246, 0.0529, 0.7437], ["O", 0.8438, 0.6136, 0.8988], ["O", 0.0049, 0.9941, 0.9638], ["O", 0.657, 0.3781, 0.6474], ["Dy", 0.0105, 0.7729, 0.9286], ["O", 0.4609, 0.0577, 0.7631], ["Dy", 0.1908, 0.6048, 0.8696], ["O", 0.3309, 0.6404, 0.6498], ["O", 0.9888, 0.4944, 0.6498], ["O", 0.4184, 0.2777, 0.7349], ["Dy", 0.9579, 0.1521, 0.7476], ["Be", 0.6566, 0.5318, 0.657], ["Dy", 0.096, 0.7808, 0.8027], ["O", 0.6792, 0.3335, 0.962], ["O", 0.8348, 0.1687, 0.6499], ["Be", 0.3142, 0.01, 0.6608], ["O", 0.1743, 0.8547, 0.6482], ["Be", 0.1573, 0.5548, 0.8085], ["O", 0.6509, 0.3357, 0.7935], ["Dy", 0.8372, 0.478, 0.6851], ["O", 0.3414, 0.1666, 0.9639], ["O", 0.2506, 0.0068, 0.8187], ["Dy", 0.1799, 0.9767, 0.8693], ["Dy", 0.6471, 0.0431, 0.6815], ["O", 0.8218, 0.1029, 0.898], ["O", 0.5306, 0.8921, 0.8076], ["O", 0.4762, 0.8357, 0.7099], ["Dy", 0.3203, 0.4227, 0.7455], ["O", 0.0836, 0.4215, 0.8327], ["O", 0.6522, 0.5868, 0.8122], ["Dy", 0.7718, 0.6686, 0.7569], ["O", 0.6617, 0.8218, 0.9623], ["O", 0.8334, 0.2401, 0.7682], ["Be", 0.6441, 0.3075, 0.86], ["O", 0.204, 0.7929, 0.7575], ["O", 0.5351, 0.9912, 0.8987], ["Dy", 0.1892, 0.1582, 0.9329], ["O", 0.1785, 0.3305, 0.9633], ["O", 0.3368, 0.1577, 0.6478], ["O", 0.6544, 0.8424, 0.6529], ["O", 0.0552, 0.6668, 0.7017], ["O", 0.8302, 0.0916, 0.7081], ["O", 0.2856, 0.5771, 0.7812], ["Dy", 0.3653, 0.8467, 0.9286], ["O", 0.177, 0.8259, 0.9627], ["O", 0.1997, 0.3386, 0.9033], ["O", 0.1514, 0.1656, 0.8525]]}, "definitions": "The barrier for holes is the channel's valence edge less the insulator's, and that for electrons is the insulator's conduction edge less the channel's. By our own rule, the glass's valence edge passes over one filled level for every 20 anions, which in oxides usually puts it 0.2 to 0.7 eV under the highest, and with nitrogen can put it further. Its conduction edge passes over up to as many empty levels that are spread over fewer than ten atoms.", "run_times": ["r²SCAN and HSE06 on the channel's crystal in our DFT code (8 atoms): 8 s on 16 vCPUs (Intel Xeon).", "melt, quench and vibrations of the glass with PET-MAD, 6 runs (108 atoms): 1,762 to 3,429 s each on 4 vCPUs (AMD EPYC).", "r²SCAN relaxation of the glass in our DFT code, 6 runs (108 atoms): 103 to 550 s each on 16 vCPUs (AMD EPYC, Intel Xeon).", "levels of the glass in our DFT code, once with HSE06 and twice with dielectric-dependent PBE0, 6 runs (108 atoms): 233 to 528 s each on 16 vCPUs (AMD EPYC, Intel Xeon).", "melt and quench of the insulator on the channel with PET-MAD, 10 runs (276 atoms): 1,282 to 4,456 s each on 16 vCPUs (AMD EPYC).", "r²SCAN relaxation of the stack in our DFT code, 10 runs (372 atoms): 182 to 696 s each on 16 vCPUs (AMD EPYC, Intel Xeon)."]}